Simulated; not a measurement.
{"formula": "Pb4Te2SeS", "space_group": "P2/m", "property": "effective masses", "method": {"name": "r²SCAN+rVV10 without spin–orbit coupling or phonons, as the bare bands' conductivity masses, averaged over each edge's carriers at 300 K", "program": "The DFT code and BoltzTraP2 26.3.1", "known_error": "In our tests on two lead chalcogenides, of whose gaps spin–orbit coupling takes much, masses without it were about four times the measured ones or more."}, "notes": ["A carrier's mass is the harmonic mean over directions.", "The distance to the next band is the least at one k-point, among the states within 0.1 eV of the edge.", "Coordinates of k are in the reciprocal axes of the conventional cell.", "The remaining notes are on the crystal's structure and ground state.", "The ground state's two gaps alone don't show whether spin–orbit coupling has inverted the bands.", "Without spin–orbit coupling, the gap in r²SCAN+rVV10 of a compound of Pb, Bi or Po can be far wider than the real one, as it is in PbTe and Bi₂Te₃.", "With spin–orbit coupling a gap in r²SCAN+rVV10 is usually too narrow, unless the bands are inverted, so it needn't be nearer the real one than the gap without."], "caution": "Some of these results are doubtful; see the notes after them.", "structure": {"cell": {"a": 7.675, "b": 4.432, "c": 7.66, "beta": 109.51}, "sites": [["Pb", "2m", 0.2481, 0, 0.73], ["Pb", "2n", 0.2618, 0.5, 0.2723], ["Te", "1a", 0, 0, 0], ["Te", "1e", 0.5, 0.5, 0], ["Se", "1f", 0, 0.5, 0.5], ["S", "1g", 0.5, 0, 0.5]], "relaxed_in": "r²SCAN+rVV10", "starting_structure": "a calculated one from the Alexandria database"}, "values": {"electron_mass_mₑ": 0.18, "electron_masses_by_direction_mₑ": {"normal to the ab plane": 0.16, "along b": 0.19, "along a": 0.2}, "electron_density_of_states_mass_mₑ": 0.28, "effective_density_of_conduction_states_at_300_K_per_cm3": 3.7e+18, "conduction_bottom_at": "zone-boundary point k = (0.5, 0.5, −0.5)", "distance_to_the_next_conduction_band_eV": 0.03, "hole_mass_mₑ": 0.16, "hole_masses_by_direction_mₑ": {"along [101]": 0.14, "along b": 0.15, "along [10−1]": 0.19}, "hole_density_of_states_mass_mₑ": 0.24, "effective_density_of_valence_states_at_300_K_per_cm3": 3e+18, "valence_top_at": "zone-boundary point k = (0.5, 0.5, −0.5)", "distance_to_the_next_valence_band_eV": 0.03}, "ground_state": {"method": "r²SCAN+rVV10", "program": "dft", "energy_above_hull_meV_per_atom": 17, "magnetic_order": "none"}, "notes_on_the_results": {"notes": ["Spin–orbit coupling, which is left out, takes much of HSE06's gap, so the real masses may be far from these, and even several times lighter.", "Spin–orbit coupling may invert these bands, which would make these masses false.", "With spin–orbit coupling the valence top is at Γ, so the holes' masses may differ from these."]}, "run_times": {"this_property": ["r²SCAN+rVV10 single point with band energies, 5 runs (8 atoms, 96 k-points): from 9 s (bands at 72 k-points) to 20 s (bands at 320 k-points) on 16 vCPUs, summing to 72 s.", "r²SCAN+rVV10 single point with band energies (8 atoms, 96 k-points, bands at 31 k-points): 48 s on 4 vCPUs (Intel Xeon).", "BoltzTraP2, band interpolation and Boltzmann transport (8 atoms, 4 bands, 606 irreducible k-points): 28 s on 4 vCPUs (Intel Xeon).", "Together these used 24 vCPU-minutes."]}}